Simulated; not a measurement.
{"formula": "CaLaCrSnO6", "space_group": "Pc", "property": "electric field gradients and quadrupole couplings", "method": {"name": "r²SCAN+U (U = 1 eV on Cr)", "program": "dft", "known_error": "In our tests on 74 crystals, none a known magnet or with a U, 83 quadrupole couplings lay typically 10% from the measured ones, but small ones can be far off, and in four salts with nearly degenerate d orbitals Fe's Mössbauer splittings were mostly 1.6 to 3 times too large."}, "notes": ["The gradients are for atoms at rest. Vzz is the tensor's principal value of largest size. A coupling is the size of eQVzz/h, for the isotope's tabulated quadrupole moment Q (Stone, IAEA, INDC(NDS)-0833, 2021). A site's number counts its element's sites in the structure's order.", "Spin–orbit coupling is left out, which can move the gradients at and beside Sn. In our tests it moved some heavy elements' by next to nothing, and Bi's in Bi₂Se₃ by over half.", "The gradients are those of the magnetic state, whose order, uneven filling of the orbitals or slight distortion can give a site a gradient or an asymmetry that the structure's symmetry forbids. Where it makes a site's atoms differ, the largest is given. An NQR line leaves out the hyperfine field of that order, which would split it.", "The remaining notes are on the crystal's structure and ground state.", "In our tests on oxides, the gap in r²SCAN with a U missed measured ones by 0.5 eV on average, and was about as often too wide as too narrow.", "r²SCAN+U can choose the wrong magnetic order, or give one to a crystal that really has none."], "caution": "Some of these results are doubtful; see the notes after them.", "values": {"sites": {"Ca": {"Vzz_1e21_V_per_m2": -2.33, "asymmetry": 0.11, "isotope": "43Ca", "quadrupole_coupling_size_MHz": 2.3, "highest_NQR_line_MHz": 0.491}, "La": {"Vzz_1e21_V_per_m2": -12.3, "asymmetry": 0.36, "Vzz_axis": "at 48° to its shortest bond (to O)", "isotope": "139La", "quadrupole_coupling_size_MHz": 61.1, "highest_NQR_line_MHz": 12.9}, "Cr": {"Vzz_1e21_V_per_m2": 0.2, "asymmetry": 0.57, "isotope": "53Cr", "quadrupole_coupling_size_MHz": 0.725, "highest_NQR_line_MHz": 0.382}, "Sn": {"Vzz_1e21_V_per_m2": 1.16, "asymmetry": 0.91}, "O1": {"Vzz_1e21_V_per_m2": 7.07, "asymmetry": 0.01, "isotope": "17O", "quadrupole_coupling_size_MHz": 4.37, "highest_NQR_line_MHz": 1.31}, "O2": {"Vzz_1e21_V_per_m2": 6.91, "asymmetry": 0.22, "isotope": "17O", "quadrupole_coupling_size_MHz": 4.28, "highest_NQR_line_MHz": 1.27}, "O3": {"Vzz_1e21_V_per_m2": 7.11, "asymmetry": 0.01, "isotope": "17O", "quadrupole_coupling_size_MHz": 4.4, "highest_NQR_line_MHz": 1.32}, "O4": {"Vzz_1e21_V_per_m2": 7.02, "asymmetry": 0.07, "isotope": "17O", "quadrupole_coupling_size_MHz": 4.34, "highest_NQR_line_MHz": 1.3}, "O5": {"Vzz_1e21_V_per_m2": 7.22, "asymmetry": 0.15, "isotope": "17O", "quadrupole_coupling_size_MHz": 4.47, "highest_NQR_line_MHz": 1.33}, "O6": {"Vzz_1e21_V_per_m2": 6.96, "asymmetry": 0.22, "isotope": "17O", "quadrupole_coupling_size_MHz": 4.31, "highest_NQR_line_MHz": 1.28}}}, "structure": {"cell": {"a": 5.531, "b": 5.615, "c": 9.597, "beta": 124.97}, "sites": [["Ca", "2a", 0, 0.2024, 0], ["La", "2a", 0.4782, 0.287, 0.4991], ["Cr", "2a", 0.2375, 0.2501, 0.7501], ["Sn", "2a", 0.7362, 0.2501, 0.2484], ["O", "2a", 0.0748, 0.035, 0.294], ["O", "2a", 0.3906, 0.4597, 0.2013], ["O", "2a", 0.4785, 0.0417, 0.7052], ["O", "2a", 0.5758, 0.2722, 0.9956], ["O", "2a", 0.909, 0.2225, 0.5031], ["O", "2a", 0.9938, 0.4536, 0.7973]], "relaxed_in": "r²SCAN+U (U = 1 eV on Cr)", "starting_structure": "a calculated one from the Alexandria database"}, "ground_state": {"method": "r²SCAN+U", "program": "dft", "energy_above_hull_meV_per_atom": 33, "magnetic_order": "ferromagnetic"}, "notes_on_the_results": {"notes": ["Where the asymmetry is near 1, Vzz's sign and axis say little.", "The remaining notes are on the crystal's structure and ground state.", "The gap depends on the magnetic order: on the k-points of the final runs in r²SCAN+U, an order with opposed spins at +1.3 meV per Cr has a gap about 0.3 eV wider than the given order's."]}, "run_times": {"this_property": ["r²SCAN+U single point with electric field gradients (20 atoms, 192 k-points, spin-polarised): 55 s on 16 vCPUs (AMD EPYC)."]}}